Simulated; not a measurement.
{"formula": "Ag2ScInO4", "space_group": "P-3m1", "property": "self-trapping of a carrier as a small polaron", "of": {"carrier": "hole"}, "method": {"name": "r²SCAN supercell at one k-point, searched from several distortions in PBEsol, with the carrier's self-interaction avoided by taking its energy from an orbital of the distorted, neutral cell and its forces from a run with a twentieth of it", "program": "VASP 6.6.1, with our DFT code for the permittivities", "known_error": "In 34 cases in oxides and halides, of which only three were free holes, it agreed with measurement on whether a carrier traps itself."}, "notes": ["A starting distortion around a single atom was calculated for Ag and O, and for no other element.", "Only a few of the crystal's bonds and sites were distorted, so a trap elsewhere isn't ruled out.", "The remaining notes are on the crystal's structure and ground state.", "r²SCAN puts Cu's and Ag's filled d levels too high, so such a compound's gap is typically 0.8 to 1.5 eV too narrow, and can close."], "values": {"trapping_energy_eV": 0.0}, "structure": {"cell": {"a": 3.243, "c": 12.524}, "sites": [["Ag", "2d", "1/3", "2/3", 0.246], ["Sc", "1a", 0, 0, 0], ["In", "1b", 0, 0, 0.5], ["O", "2d", "1/3", "2/3", 0.0805], ["O", "2d", "1/3", "2/3", 0.4126]], "relaxed_in": "r²SCAN", "starting_structure": "a calculated one from the Open Quantum Materials Database"}, "ground_state": {"method": "r²SCAN", "program": "our DFT code", "energy_above_hull_meV_per_atom": 3, "magnetic_order": "none"}, "notes_on_the_results": {"notes": ["The supercell has 72 atoms, and its images lie 9.7 Å apart. In that cell, at one mean-value k-point, away from Γ, VASP relaxed six starting distortions with PBEsol, in which none bound the hole, and then the likeliest of them with r²SCAN. In r²SCAN, at that k-point, the undistorted cell's highest filled orbital is 67% on Ag and 31% on O, counting only what lies within spheres about the atoms.", "No self-trapped hole was found. From the likeliest starting structure it spread too far to count as localised in both functionals, even when the forces that it exerts on the atoms were artificially increased. So the trapping energy is given as 0. A large polaron, wider than the cell, isn't ruled out."]}, "run_times": {"this_property": ["Our DFT code, r²SCAN single point (8 atoms, 98 k-points): 7 s on 4 vCPUs (Intel Xeon).", "Our DFT code, r²SCAN DFPT Γ-point phonons, permittivity and Born charges with their ground state (8 atoms, 225 k-points, further k-points of its own for the field's response): 25 s on 16 vCPUs (AMD EPYC).", "pydefect, finite-size charge corrections: 2 s on 4 vCPUs (Intel Xeon)."]}}